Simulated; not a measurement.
{"formula": "UO2Cl2", "space_group": "Pnma", "property": "point defect", "of": {"defect": "V on U's site"}, "method": {"name": "r²SCAN supercell at one k-point, searched from several starting structures in PBEsol, relaxed in VASP, given its energies by single points in our DFT code, corrected for its size, and set against HSE06's band edges", "program": "VASP 6.6.1 for the supercells' structures, with our DFT code for their energies, our DFT code for the band edges and the permittivity, and pydefect 0.10.1 for the correction", "known_error": "Twenty-nine levels of Ti to Cu, nearly all in tetrahedral semiconductors, were 0.2 eV from measured ones on average, but both in gaps of over 3.5 eV were 0.8 too high; formation energies were 0.5 eV off for Schottky and Frenkel pairs, nearly all in halides, and a like calculation of neutral oxygen vacancies was 0.8 eV off. All those tests but the oxygen vacancies' had VASP's energies for the supercells, and not our DFT code's. The cells weren't relaxed again in our DFT code, which would usually change the energies only slightly. A capture's relaxation and emission peak are more sensitive to that."}, "notes": ["Charges from +1 to −2 were calculated, in a supercell of 60 atoms whose images lie 10.3 Å apart. There, at one mean-value k-point, away from Γ, VASP relaxed 17 defect structures with PBEsol, and then, with r²SCAN, the best at each charge that the defect held. A relaxation stops, often at its first step in the second functional, once it is predicted to gain under 4 meV more in the first or 8 meV in the second, and that gain is counted. One that runs out of steps may have up to 50 meV left. The size correction (after Kumagai and Oba) uses a static permittivity of 5.3 to 14.3 by axis.", "The remaining notes are on the crystal's structure and ground state.", "Where empty 5f levels set the gap, that in r²SCAN can be far narrower than a hybrid functional's, and we haven't tested it against measurement.", "With spin–orbit coupling a gap in r²SCAN is usually too narrow, so it needn't be nearer the real one than the gap without."], "caution": "Some of these results are doubtful; see the notes after them.", "values": {"host_band_gap_eV": 3.43, "stable_charges": [1, 0, -1], "transition_levels": [{"charges": "+1/0", "above_valence_band_eV": 1.35, "below_conduction_band_eV": 2.08}, {"charges": "0/-1", "above_valence_band_eV": 1.57, "below_conduction_band_eV": 1.86}], "formation_energy_with_fermi_level_at_valence_band_top_eV": {"+1": 1.33, "0": 2.69, "-1": 4.26}, "formation_energy_with_fermi_level_in_mid_gap_eV": 2.54, "growth_for_these_energies": {"chemical_potentials_from_elements_at_0_K_eV": {"V": -4.69, "U": -8.33}, "in_equilibrium_with": ["solid U₂O₃Cl₄ from our own calculations", "solid UO₂Cl (structure by analogy)", "solid UVO₅ from the Materials Project"]}, "unpaired_electrons": {"+1": 0, "0": 1, "-1": 0}, "capture_of_a_carrier": {"charge_before": 0, "captures": "electron", "zero_phonon_line_eV": 1.86, "relaxation_energy_eV": null, "mean_phonon_energy_meV": null, "huang_rhys_factor": null, "classical_barrier_to_nonradiative_capture_eV": null, "emission_peak_if_radiative_eV": null, "emission_width_at_300_K_eV": null}}, "structure": {"cell": {"a": 5.792, "b": 8.471, "c": 8.79}, "sites": [["U", "4c", 0.0665, 0.25, 0.0699], ["O", "4c", 0.2999, 0.25, 0.9449], ["O", "4c", 0.3334, 0.25, 0.2908], ["Cl", "8d", 0.1824, 0.558, 0.1256]], "relaxed_in": "r²SCAN", "starting_structure": "a measured one from the Crystallography Open Database"}, "ground_state": {"method": "r²SCAN", "program": "our DFT code", "energy_above_hull_meV_per_atom": 0, "magnetic_order": "none"}, "notes_on_the_results": {"notes": ["Aligned by the mean electrostatic potential, HSE06's valence-band top lies 0.46 eV below r²SCAN's, and its conduction-band bottom 0.84 eV above r²SCAN's, whose gap is 2.14 eV with the supercell's settings. These values leave out spin–orbit coupling, which narrows the ground state's gap by 0.34 eV. Unless it is said below, a deep level stays put while those edges move, so its depth changes by that edge's shift.", "The formation energies and levels are from single points in our DFT code with r²SCAN, at the same k-point, on the structures that VASP relaxed: the perfect cell's and the defect's at charges of +1, 0 and −1. The elements' energies are our DFT code's too, as the chemical potentials are. The structures, the spins, the orbitals that decide which states count and the relaxation that follows a capture are VASP's. So are r²SCAN's own gap and band edges above, and the energy by which the perfect crystal traps a carrier, which therefore compares only roughly with the energies here.", "At a charge of −1, it has 2 O at 1.59 to 1.69 Å, where U had 2 O at 1.74 to 1.82 Å, and lies 0.9 Å off the site, and one O atom has moved 1.0 Å towards the defect's site. At a charge of 0, with one unpaired electron and 92% of the atoms' spin on two Cl, it has 3 O at 1.59 to 2.09 Å and 1 Cl at 2.28 Å, where U had 2 O at 1.74 to 1.82 Å, and lies 1.0 Å off the site, and one O atom has moved 0.9 Å towards the defect's site. At a charge of +1, it has 3 O at 1.59 to 2.07 Å and 1 Cl at 2.25 Å, where U had 2 O at 1.74 to 1.82 Å, and lies 1.0 Å off the site, and one O atom has moved 0.9 Å towards the defect's site, and two Cl have formed a bond of 1.97 Å.", "By these energies the crystal can't form from Cl₂ and O₂ at 1000 K and 1 bar (−1.20 eV for Cl and −1.10 eV for O), so the growth that needs the least of those gases is taken, whether or not it is the best.", "At a charge of 0 the defect can capture an electron from the conduction-band bottom, which frees 1.86 eV. The energy that the atoms then give to phonons is uncertain, since before they move the captured carrier may lie partly in a band, so it isn't given, and nor is what follows from it. Any error in HSE06's gap passes into these energies. Transitions within V's own d or f shells weren't calculated. The electron is taken from its band's edge, though by this method it first traps itself in this crystal, by 0.50 eV, which would lower the zero-phonon line by as much.", "Where V has a partly filled d or f shell, its levels are less sure, since r²SCAN misplaces such a shell. Much of the conduction-band bottom lies on U, whose 5f levels r²SCAN misplaces, so the defect's levels are less sure than usual.", "The charge 0 is stable by only 0.11 eV, which is within this method's error, so it may not be stable at all. This V has no valence electron left to give once the defect's charge is −1, so at +1 the further holes are on the host's atoms. Only the nearest neighbours are listed, so longer bonds may be left out. HSE06 often makes so wide a gap too narrow, by a few tenths of an eV or, in the widest, by over 2 eV, so levels may lie further from one edge or both than is given, and one just inside the true gap may be missed. The edges' error also passes into the formation energies of charged states, and of those with a shallow or localised carrier."]}, "run_times": {"this_property": ["Our DFT code, r²SCAN single point, 5 runs: from 41 s (20 atoms, 24 k-points) to 5.3 min (60 atoms, 1 k-point, charged cell) on 4 vCPUs, summing to 16 min.", "Our DFT code, HSE06 single point with band energies (20 atoms, 36 k-points, bands at 3 k-points): 5.5 min on 16 vCPUs (Intel Xeon).", "Our DFT code, r²SCAN single point with band energies (20 atoms, 54 k-points, bands at 4 k-points): 10 s on 4 vCPUs (AMD EPYC).", "Our DFT code, r²SCAN DFPT Γ-point phonons, permittivity and Born charges with their ground state (20 atoms, 54 k-points, 96-point k-mesh for the field's response in a reduced basis): 18 min on 16 vCPUs (Intel Xeon).", "pydefect, finite-size charge corrections, 17 runs: 2 to 3 s each on 4 vCPUs, summing to 42 s.", "Its runs, timed or not, include those on the perfect crystal, and any on an element, but not those behind its hull of competing phases."]}}